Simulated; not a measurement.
{"formula": "NaNd4N2I7", "space_group": "Pna2_1", "property": "relaxed structure and formation energy", "method": {"name": "r²SCAN+rVV10", "program": "our DFT code"}, "notes": ["The values with spin–orbit coupling rest on a further run, with no atom moved. All the others leave it out. In our tests on six compounds, our DFT code and VASP differed by 0.01 eV per atom on average in the coupling's effect on the formation energy.", "The hull is built from a list of measured and predicted phases of these elements, in the same method. Most of those were relaxed by a learned potential and then loosely by DFT, which in a few left the potential's cell as it was.", "A label such as Nd1 counts that element's sites, in the structure's order.", "Our list of phases has no other structure of this formula, so none was compared.", "Nd is calculated as trivalent, with its 4f electrons held in the core, so their moment and levels are left out. Its PAW file is pslibrary's, regenerated with an added f projector that was set by agreement with VASP.", "Holding 4f in the core leaves false steps in formation energy from one lanthanide to the next. The energy above the hull mostly cancels these steps. A frozen 4f shell overstates the lanthanides' contraction. In our r²SCAN tests against measured cells, insulators' volumes were typically 2% too large with Pr or Nd and 1 to 2% too small with Dy to Tm, against 0.5% too large with Y, La or Lu.", "The gap in r²SCAN+rVV10 is usually too narrow, but the 4f levels that are left out, above all Pr's and Tb's, can really lie inside a wide gap, and make the real one narrower still.", "With spin–orbit coupling a gap in r²SCAN+rVV10 is usually too narrow, so it needn't be nearer the real one than the gap without.", "Its values with spin–orbit coupling are our DFT code's without it, plus the changes that VASP finds in r²SCAN, since our DFT code can't add it with our PAW files that hold 4f electrons in the core."], "values": {"formation_energy_eV_per_atom": -1.716, "energy_above_hull_meV_per_atom": 0, "band_gap_eV": 3.01, "gap_is_direct": false, "least_direct_gap_eV": 3.02, "density_g_per_cm3": 5.53, "volume_Å3_per_atom": 32.54, "magnetic_order_without_4f_moments": "none", "formation_energy_with_spin_orbit_eV_per_atom": -1.699, "band_gap_with_spin_orbit_eV": 2.83, "least_direct_gap_with_spin_orbit_eV": 2.85, "dimensions_of_bonding": 3, "is_polar": true, "nearest_neighbours_Å": {"Nd–N": 2.3, "Na–I": 3.02, "Nd–I": 3.11}, "neighbours": {"Na": "6 I at 3.02 to 3.27 Å", "Nd1": "2 N at 2.33 and 2.34 Å (80° apart), 6 I at 3.20 to 3.87 Å and 1 Nd at 3.52 Å [1 more I at 4.39 Å]", "Nd2": "2 N at 2.33 Å (81° apart), 7 I at 3.19 to 4.19 Å and 5 Nd at 3.52 to 4.00 Å [1 more I at 4.89 Å]", "Nd3": "2 N at 2.30 and 2.31 Å (82° apart), 6 I (4 at 3.13 to 3.41 and 2 at 4.15 Å) and 5 Nd at 3.52 to 3.95 Å [1 more I at 4.84 Å]", "Nd4": "2 N at 2.31 Å (81° apart), 5 I (4 at 3.11 to 3.37 and 1 at 4.02 Å) and 5 Nd at 3.52 to 3.96 Å [1 more I at 4.28 Å]", "N1 and N2": "4 Nd at 2.30 to 2.34 Å", "I1, I2 and I3": "1 Na at 3.02 to 3.12 Å and 2 Nd at 3.11 to 3.34 Å", "I4": "1 Na at 3.27 Å and 4 Nd at 3.37 to 3.87 Å", "I5": "4 Nd at 3.30 to 3.89 Å", "I6": "1 Na at 3.03 Å and 4 Nd (2 at 3.21 to 3.38 and 2 at 3.78 to 4.02 Å)", "I7": "4 Nd (2 at 3.22 to 3.35 and 2 at 4.11 to 4.15 Å) and 1 Na at 3.27 Å"}, "lowest_mixture_of_other_formulas": [{"formula": "Nd2NI3", "space_group": "P-1", "share_of_atoms": 0.857, "formation_energy_eV_per_atom": -1.735, "structure_is_by_analogy": true}, {"formula": "NaI", "space_group": "Fm-3m", "share_of_atoms": 0.143, "formation_energy_eV_per_atom": -1.472, "structure_is_from": "the Materials Project"}], "energy_above_that_mixture_meV_per_atom": -19}, "structure": {"cell": {"a": 13.99, "b": 10.817, "c": 12.041}, "sites": [["Na", "4a", 0.0985, 0.0534, 0], ["Nd", "4a", 0.0851, 0.3724, 0.3316], ["Nd", "4a", 0.0867, 0.623, 0.5666], ["Nd", "4a", 0.0905, 0.395, 0.8122], ["Nd", "4a", 0.102, 0.5925, 0.0758], ["N", "4a", 0.0031, 0.4869, 0.1968], ["N", "4a", 0.0038, 0.498, 0.9464], ["I", "4a", 0.0149, 0.8546, 0.7071], ["I", "4a", 0.0281, 0.1789, 0.537], ["I", "4a", 0.0518, 0.8218, 0.3591], ["I", "4a", 0.2086, 0.3145, 0.049], ["I", "4a", 0.2283, 0.6396, 0.8447], ["I", "4a", 0.2375, 0.4006, 0.5899], ["I", "4a", 0.2537, 0.5697, 0.2898]], "relaxed_in": "r²SCAN+rVV10", "before_relaxation": {"source": "a calculated one from the Materials Project", "space_group": "Pna2_1", "cell": {"a": 14.484, "b": 11.209, "c": 12.118}, "sites": [["Na", "4a", 0.0971, 0.0488, 0], ["Nd", "4a", 0.0817, 0.3769, 0.3298], ["Nd", "4a", 0.0841, 0.622, 0.5643], ["Nd", "4a", 0.0867, 0.3983, 0.8083], ["Nd", "4a", 0.1, 0.583, 0.0712], ["N", "4a", 0.003, 0.4843, 0.1937], ["N", "4a", 0.0028, 0.4952, 0.943], ["I", "4a", 0.0142, 0.8471, 0.7065], ["I", "4a", 0.0225, 0.1902, 0.5373], ["I", "4a", 0.0469, 0.8164, 0.3614], ["I", "4a", 0.2047, 0.3129, 0.0408], ["I", "4a", 0.2239, 0.6315, 0.8447], ["I", "4a", 0.2303, 0.4078, 0.5832], ["I", "4a", 0.2455, 0.5643, 0.2839]]}}, "notes_on_the_results": {"notes": ["DFT reaches this structure both by itself and after a learned potential has taken the relaxation's first steps. No distortion of lower symmetry was looked for, except any that an order of spins or orbitals brings, so the crystal may be unstable against one.", "Through its 6 I, Na shares faces with 3 Nd, edges with 3 Nd, and corners with 5 Nd. Through its 2 N and 5 to 7 I, each Nd shares faces with 0 to 2 Na and 3 to 5 Nd, edges with 0 to 2 Na and 2 to 5 Nd, and corners with 0 to 2 Na and 3 to 6 Nd.", "The formation energy is relative to bcc Na, double hcp Nd, N₂ molecules and solid I₂.", "The relaxed crystal is itself among the listed phases, one from the Materials Project, and the Materials Project or the COD lists a sample in its space group.", "No moments survive from a start with parallel spins.", "The band gap is indirect, from Γ to a point near k = (0, 0.33, 0). At their nearest, the two edges' k-points lie 0.19 Å⁻¹ apart. The least direct gap lies at Γ. Here k is in the reciprocal axes of the conventional cell.", "In VASP's r²SCAN, the gap with spin–orbit coupling is 2.86 eV, against 3.03 eV without it. Its band edges weren't searched for again with spin–orbit coupling, so its gap with that may be too wide."], "on_the_method": {"known_error": "On compounds with a large volume per atom in our tests, it missed measured formation enthalpies by 0.06 eV per atom and volumes by 1.7% on average. Its competing phases and elements may have used any of our builds. Put on one zero, their energies agreed within 0.13 meV per atom in nine of ten, but about one magnetic run in fifty ended in another state."}}, "run_times": {"relaxation_and_ground_state": ["The learned potential PET-OMat, first guess at the structure, which DFT may not use (56 atoms): 9 s on 4 vCPUs (Intel Xeon).", "Our DFT code, r²SCAN+rVV10 single point, 3 runs (56 atoms): from 52 s (4 k-points, spin-polarised) to 86 s (24 k-points) on 16 vCPUs (Intel Xeon), summing to 3.6 min.", "Our DFT code, r²SCAN+rVV10 relaxation, 3 runs (56 atoms): from 35 s (4 k-points, 6 steps) to 92 s (4 k-points, 8 steps) on 16 vCPUs, summing to 3.4 min.", "Our DFT code, r²SCAN+rVV10 single point with band energies, 2 runs (56 atoms, 8 k-points): 99 s (bands at 19 k-points) and 4.3 min (bands at 43 k-points) on 16 vCPUs (Intel Xeon)."]}}